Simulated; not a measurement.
{"material": "amorphous Hf₀.₆B₀.₄O₁.₈ on 4H-SiC", "family": "amorphous insulators on GaN and silicon carbide", "design": {"channel": "4H-SiC", "host": "Hf", "guest": "B", "share": 0.4, "nitrogen": 0}, "what": "one cell of amorphous Hf₀.₆B₀.₄O₁.₈", "formula": "Hf24B16O72", "method": "Quenched from the melt with the learned potential PET-MAD, which also gave the vibrations, and relaxed with its cell in r²SCAN (our DFT code). The gap with vibrations is from one snapshot, so its difference from the gap at rest is noisy. A gap is at Γ. It passes over one filled level for every 20 anions, and up to as many empty ones that are spread over fewer than ten atoms. The optical permittivity is from r²SCAN in VASP.", "check_against_measurements": {"summary": "Barriers for holes were compared with 18 photoemission values from three groups, mostly of simple oxides on GaN. A change of insulator within one group's values was 0.63 eV off, against 1.03 eV for predicting no change, but among the metal oxides alone it was hardly better than predicting no change. Barriers for electrons failed the same check (1.6 eV off, no better than no change), and oxynitrides, the interface's own dipole and the other properties are unchecked.", "properties": {"barrier for holes": {"bar": "missed, with an error in a change of 0.63 eV, where 0.5 was allowed and predicting no change gives 1.03", "least_change_taken_as_resolved": "0.65 eV"}}, "failed": {"barrier for electrons": "an error in a change of 1.63 eV, against a bar of 0.50 and 1.60 for predicting no change"}}, "known_limit": "Against 12 measured cases on GaN and SiC, ten of this method's conduction edges were within about 0.8 eV, as often high as low. MgO's was about 3 eV too low, and that of an oxide of Al and Ti 1.5 eV too high. So a change in the barrier for electrons between insulators was no better than predicting none.", "caveats": ["By our own rule, a cell is partly crystallised if its cations' strongest Bragg peak is over half a perfect crystal's. Glassy ones have 0.15 to 0.4 of it, and some lie between.", "The hybrid's gaps of these glasses can miss those of real films by about 2 eV either way. Silica's is 9.9 eV against a measured 8.9 (Afanas'ev and Stesmans, 2000), and MgO's barriers on GaN are 2.3 eV for holes and 0.1 for electrons, against a measured 1.2 and 2.8 (Supardan and colleagues, 2019)."], "quench_ps": 13.8, "partly_crystallised": false, "density_g_cm3": 6.588, "optical_permittivity_zz": 3.377, "gap_ev": {"r2scan": 5.124, "hse06": 6.263, "dielectric_dependent_pbe0": 7.484, "dielectric_dependent_pbe0_with_vibrations": 7.186}, "cations": {"B": {"anions_around": 3.0, "median_bond_angstrom": 1.374}, "Hf": {"anions_around": 6.5, "median_bond_angstrom": 2.128}}, "largest_force_left_ev_angstrom": 0.247, "structure_from_learned_potential": {"lattice_angstrom": [[11.367, 0.0, 0.0], [0.0, 11.367, 0.0], [0.0, 0.0, 11.367]], "sites_fractional": [["Hf", 0.0698, 0.2644, 0.1097], ["B", 0.0566, 0.5462, 0.1055], ["O", 0.0754, 0.407, 0.7419], ["Hf", 0.7279, 0.5599, 0.7365], ["O", 0.3045, 0.3636, 0.8528], ["O", 0.7067, 0.256, 0.9607], ["Hf", 0.0502, 0.8879, 0.5449], ["Hf", 0.7084, 0.875, 0.1959], ["Hf", 0.4451, 0.644, 0.3036], ["O", 0.7623, 0.0724, 0.4218], ["Hf", 0.2076, 0.7055, 0.773], ["O", 0.337, 0.7517, 0.6174], ["O", 0.2833, 0.1341, 0.7675], ["O", 0.3724, 0.3525, 0.6443], ["O", 0.8581, 0.2655, 0.8043], ["O", 0.2521, 0.8051, 0.9113], ["O", 0.7265, 0.871, 0.3851], ["O", 0.3917, 0.0436, 0.3991], ["O", 0.9124, 0.5213, 0.7327], ["Hf", 0.7982, 0.7068, 0.43], ["O", 0.2013, 0.9641, 0.2552], ["O", 0.0633, 0.1124, 0.2081], ["O", 0.0942, 0.7888, 0.6765], ["Hf", 0.3531, 0.4058, 0.472], ["O", 0.0658, 0.823, 0.108], ["Hf", 0.4215, 0.4823, 0.7752], ["O", 0.0884, 0.5957, 0.8319], ["O", 0.4711, 0.6316, 0.1305], ["O", 0.1306, 0.2248, 0.9392], ["O", 0.1599, 0.5527, 0.1772], ["O", 0.7359, 0.9406, 0.5823], ["Hf", 0.3819, 0.9619, 0.2182], ["Hf", 0.4059, 0.3273, 0.2036], ["B", 0.0262, 0.5146, 0.7742], ["O", 0.8969, 0.8026, 0.988], ["O", 0.2481, 0.2915, 0.1275], ["Hf", 0.318, 0.2162, 0.9654], ["Hf", 0.9226, 0.3514, 0.6405], ["O", 0.6881, 0.733, 0.0633], ["B", 0.6281, 0.9298, 0.6329], ["B", 0.9874, 0.7557, 0.0508], ["Hf", 0.8686, 0.4514, 0.2578], ["O", 0.5311, 0.9203, 0.5679], ["O", 0.1682, 0.4666, 0.3773], ["O", 0.2108, 0.9446, 0.5253], ["O", 0.045, 0.1934, 0.6953], ["B", 0.3947, 0.149, 0.3462], ["O", 0.3052, 0.0553, 0.0595], ["O", 0.5934, 0.6221, 0.382], ["Hf", 0.3703, 0.8937, 0.5034], ["B", 0.7394, 0.9648, 0.4619], ["O", 0.8047, 0.5352, 0.3939], ["O", 0.3834, 0.4745, 0.2918], ["O", 0.4131, 0.9644, 0.7662], ["B", 0.7391, 0.6514, 0.1367], ["B", 0.1024, 0.0227, 0.2817], ["O", 0.7333, 0.6395, 0.577], ["B", 0.5129, 0.9101, 0.8103], ["Hf", 0.1885, 0.9185, 0.03], ["O", 0.5187, 0.8347, 0.9018], ["B", 0.3878, 0.0792, 0.7996], ["O", 0.7592, 0.3997, 0.6121], ["O", 0.9394, 0.1996, 0.5186], ["O", 0.5205, 0.3773, 0.4588], ["O", 0.4567, 0.3217, 0.0321], ["O", 0.9957, 0.6336, 0.0541], ["O", 0.747, 0.4314, 0.8776], ["O", 0.9322, 0.1832, 0.0251], ["O", 0.0062, 0.4348, 0.0962], ["O", 0.3374, 0.8296, 0.11], ["Hf", 0.4147, 0.7232, 0.9924], ["B", 0.1128, 0.5296, 0.287], ["O", 0.5908, 0.354, 0.1982], ["O", 0.7863, 0.7076, 0.2352], ["O", 0.675, 0.9596, 0.0373], ["O", 0.7374, 0.2042, 0.2022], ["O", 0.7435, 0.5284, 0.1261], ["Hf", 0.8942, 0.1306, 0.323], ["O", 0.3524, 0.6205, 0.8636], ["B", 0.9851, 0.1302, 0.605], ["B", 0.3306, 0.638, 0.5814], ["O", 0.377, 0.806, 0.3529], ["B", 0.681, 0.2954, 0.2549], ["O", 0.0241, 0.0072, 0.375], ["B", 0.7764, 0.3145, 0.8748], ["O", 0.5389, 0.5097, 0.9077], ["O", 0.6232, 0.9277, 0.757], ["O", 0.183, 0.3406, 0.5344], ["O", 0.4436, 0.1465, 0.234], ["Hf", 0.9898, 0.1171, 0.865], ["O", 0.9499, 0.7714, 0.4629], ["O", 0.3632, 0.5928, 0.4762], ["Hf", 0.6561, 0.4774, 0.4863], ["O", 0.2816, 0.563, 0.6633], ["O", 0.8359, 0.0215, 0.8933], ["O", 0.9988, 0.5579, 0.299], ["O", 0.7288, 0.708, 0.8165], ["Hf", 0.7499, 0.8484, 0.9129], ["O", 0.9668, 0.0164, 0.629], ["O", 0.3404, 0.2527, 0.3716], ["B", 0.1077, 0.413, 0.4732], ["O", 0.5621, 0.5168, 0.6691], ["O", 0.9527, 0.2948, 0.2646], ["Hf", 0.7745, 0.1041, 0.0472], ["O", 0.0899, 0.9888, 0.9064], ["O", 0.8335, 0.0088, 0.1948], ["O", 0.733, 0.3462, 0.3497], ["Hf", 0.2175, 0.2935, 0.7142], ["O", 0.5455, 0.9032, 0.2257], ["O", 0.4552, 0.1366, 0.878], ["Hf", 0.6186, 0.4127, 0.0188], ["O", 0.9975, 0.4336, 0.5026]]}, "structure_after_r2scan": {"lattice_angstrom": [[11.256, 0.074, -0.134], [0.074, 10.988, 0.297], [-0.134, 0.297, 11.44]], "sites_fractional": [["Hf", 0.0752, 0.2605, 0.1008], ["B", 0.03, 0.5501, 0.094], ["O", 0.0778, 0.4048, 0.746], ["Hf", 0.7293, 0.561, 0.7459], ["O", 0.3216, 0.3505, 0.8462], ["O", 0.6944, 0.2447, 0.9157], ["Hf", 0.0669, 0.882, 0.5487], ["Hf", 0.723, 0.8802, 0.205], ["Hf", 0.4279, 0.679, 0.3266], ["O", 0.7665, 0.0462, 0.441], ["Hf", 0.2191, 0.7056, 0.8043], ["O", 0.3525, 0.7701, 0.6179], ["O", 0.2811, 0.1231, 0.7304], ["O", 0.3666, 0.3683, 0.6339], ["O", 0.8704, 0.2632, 0.7998], ["O", 0.2649, 0.7752, 0.965], ["O", 0.7793, 0.8419, 0.391], ["O", 0.3774, 0.0709, 0.3903], ["O", 0.917, 0.5298, 0.7366], ["Hf", 0.8542, 0.6624, 0.4208], ["O", 0.2076, 0.9272, 0.2538], ["O", 0.1033, 0.0942, 0.1756], ["O", 0.1174, 0.8054, 0.6987], ["Hf", 0.3419, 0.4184, 0.4572], ["O", 0.045, 0.8162, 0.1298], ["Hf", 0.4294, 0.4857, 0.7608], ["O", 0.0968, 0.5878, 0.8466], ["O", 0.4775, 0.5279, 0.0763], ["O", 0.1436, 0.2078, 0.9337], ["O", 0.13, 0.5632, 0.1707], ["O", 0.7272, 0.8937, 0.5861], ["Hf", 0.3967, 0.9668, 0.2347], ["Hf", 0.402, 0.3781, 0.1795], ["B", 0.0304, 0.5141, 0.7812], ["O", 0.8483, 0.8215, 0.052], ["O", 0.2487, 0.3147, 0.1043], ["Hf", 0.3331, 0.2042, 0.9777], ["Hf", 0.9186, 0.3587, 0.6437], ["O", 0.6338, 0.7197, 0.0809], ["B", 0.6301, 0.9464, 0.6311], ["B", 0.9553, 0.762, 0.0758], ["Hf", 0.8529, 0.4206, 0.2437], ["O", 0.5404, 0.9975, 0.5684], ["O", 0.1497, 0.4939, 0.3757], ["O", 0.2099, 0.9759, 0.5327], ["O", 0.0448, 0.1828, 0.6931], ["B", 0.3756, 0.1741, 0.3216], ["O", 0.3213, 0.0223, 0.0641], ["O", 0.5822, 0.6368, 0.384], ["Hf", 0.3765, 0.9356, 0.5315], ["B", 0.7559, 0.9281, 0.4719], ["O", 0.7792, 0.4886, 0.3818], ["O", 0.3673, 0.5134, 0.2872], ["O", 0.4048, 0.9457, 0.7517], ["B", 0.7105, 0.6419, 0.1471], ["B", 0.1157, 0.0086, 0.2681], ["O", 0.7669, 0.6314, 0.5666], ["B", 0.5113, 0.9067, 0.8063], ["Hf", 0.1836, 0.9024, 0.0575], ["O", 0.5259, 0.8375, 0.9064], ["B", 0.3754, 0.0648, 0.785], ["O", 0.7495, 0.4011, 0.6306], ["O", 0.9363, 0.2117, 0.5178], ["O", 0.5112, 0.3892, 0.4636], ["O", 0.4755, 0.3019, 0.0274], ["O", 0.9639, 0.6427, 0.043], ["O", 0.7823, 0.4321, 0.8957], ["O", 0.9361, 0.1818, 0.0156], ["O", 0.989, 0.4334, 0.0883], ["O", 0.3939, 0.7759, 0.1656], ["Hf", 0.4456, 0.7011, 0.0133], ["B", 0.0859, 0.5435, 0.28], ["O", 0.5699, 0.3452, 0.2374], ["O", 0.7716, 0.6947, 0.2361], ["O", 0.6667, 0.9706, 0.0446], ["O", 0.7276, 0.2781, 0.1279], ["O", 0.7287, 0.5204, 0.1263], ["Hf", 0.8894, 0.1285, 0.3482], ["O", 0.3871, 0.6287, 0.8599], ["B", 0.9837, 0.1291, 0.6011], ["B", 0.324, 0.6577, 0.5876], ["O", 0.3903, 0.8414, 0.3893], ["B", 0.6724, 0.2839, 0.2376], ["O", 0.0359, 0.0091, 0.3587], ["B", 0.7844, 0.3138, 0.8663], ["O", 0.5789, 0.4844, 0.8572], ["O", 0.6206, 0.932, 0.7555], ["O", 0.1708, 0.3567, 0.5322], ["O", 0.4185, 0.1612, 0.2119], ["Hf", 0.9977, 0.1104, 0.867], ["O", 0.0019, 0.7423, 0.4657], ["O", 0.3418, 0.6103, 0.4811], ["Hf", 0.6401, 0.4971, 0.4979], ["O", 0.2749, 0.5831, 0.6746], ["O", 0.8342, 0.0159, 0.8919], ["O", 0.9656, 0.5582, 0.2899], ["O", 0.7417, 0.7095, 0.8314], ["Hf", 0.7292, 0.8591, 0.9167], ["O", 0.9612, 0.0094, 0.6083], ["O", 0.327, 0.2847, 0.3413], ["B", 0.0951, 0.4408, 0.476], ["O", 0.5583, 0.5543, 0.649], ["O", 0.9712, 0.2777, 0.2598], ["Hf", 0.7703, 0.1155, 0.0335], ["O", 0.0897, 0.9667, 0.9231], ["O", 0.8178, 0.0432, 0.2043], ["O", 0.7515, 0.2659, 0.3283], ["Hf", 0.2211, 0.2951, 0.7102], ["O", 0.5673, 0.9241, 0.2525], ["O", 0.4407, 0.1106, 0.8712], ["Hf", 0.6216, 0.4082, 0.0122], ["O", 0.9875, 0.471, 0.5115]]}, "run_times": ["r²SCAN and HSE06 on the channel's crystal in our DFT code (8 atoms): 8 s on 16 vCPUs (Intel Xeon).", "melt, quench and vibrations of the glass with PET-MAD, 6 runs (112 atoms): 1,293 to 2,456 s each on 4 vCPUs (AMD EPYC, Intel Xeon).", "r²SCAN relaxation of the glass in our DFT code, 6 runs (112 atoms): 254 to 1,064 s each on 16 vCPUs (AMD EPYC, Intel Xeon).", "levels of the glass in our DFT code, once with HSE06 and twice with dielectric-dependent PBE0, 6 runs (112 atoms): 406 to 943 s each on 16 vCPUs (AMD EPYC, Intel Xeon).", "melt and quench of the insulator on the channel with PET-MAD, 10 runs (278 atoms): 622 to 1,452 s each on 16 vCPUs (AMD EPYC, Intel Xeon).", "r²SCAN relaxation of the stack in our DFT code, 10 runs (374 atoms): 178 to 720 s each on 16 vCPUs (AMD EPYC, Intel Xeon)."]}